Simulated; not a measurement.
{"formula": "Na3LiCuTeO6", "space_group": "C2", "property": "magnetic ground state among collinear orders", "method": {"name": "r²SCAN", "program": "dft", "known_error": "On insulators without a U in our tests, it told rightly whether a magnet has a net moment or is an antiferromagnet in 124 of 135, missed measured ordered moments by 0.4 μB on average, and gave an order to 9 of 22 that really have none. Its competing phases and elements may have used any of our builds. Put on one zero, their energies agreed within 0.13 meV per atom in nine of ten, but about one magnetic run in fifty ended in another state."}, "notes": ["The moments are spins alone, and a site's is that within a sphere whose radius is about 0.4 of its atom's shortest bond.", "A label such as O1 counts that element's sites, in the structure's order.", "The values with spin–orbit coupling rest on a further run, with no atom moved and the spins started along c. All the others leave it out."], "caution": "Some of these results are doubtful; see the notes after them.", "structure": {"cell": {"a": 5.549, "b": 8.921, "c": 5.718, "beta": 111.96}, "sites": [["Na", "2a", 0, 0, 0], ["Na", "2a", 0, 0.3208, 0], ["Na", "2a", 0, 0.6708, 0], ["Li", "2b", 0, 0.1595, 0.5], ["Cu", "2b", 0, 0.8283, 0.5], ["Te", "2b", 0, 0.4907, 0.5], ["O", "4c", 0.2031, 0.6551, 0.7095], ["O", "4c", 0.2097, 0.3425, 0.7253], ["O", "4c", 0.2413, 0.4896, 0.3191]], "relaxed_in": "r²SCAN", "starting_structure": "a calculated one from the Open Quantum Materials Database"}, "values": {"magnetic_order": "ferromagnetic", "kind_of_order_is_decided_in_this_method": false, "net_moment_μB_per_formula_unit": 1.0, "magnetisation_T": 0.089, "site_moments_μB": {"Cu": 0.67, "O1": 0.08, "O3": 0.07}, "with_spin_orbit": {"sizes_of_spin_moments_μB": {"Cu": 0.67}, "net_spin_moment_μB_per_formula_unit": 1.0}, "without_it_on_the_same_k_points": {"sizes_of_spin_moments_μB": {"Cu": 0.67}, "net_spin_moment_μB_per_formula_unit": 1.0}, "list_of_orders": [{"order": "spins opposed in none of the Cu–Cu pairs at 5.25 Å and all at 5.72 Å", "energy_meV_per_magnetic_atom": -0.2}, {"order": "spins opposed in half of the Cu–Cu pairs at 5.25 Å and none at 5.72 Å", "energy_meV_per_magnetic_atom": -0.1}, {"order": "parallel spins", "energy_meV_per_magnetic_atom": 0}, {"order": "spins opposed in half of the Cu–Cu pairs at 5.25 Å and all at 5.72 Å", "energy_meV_per_magnetic_atom": 0.1}, {"order": "spins opposed in all of the Cu–Cu pairs at 5.25 Å and all at 5.72 Å", "energy_meV_per_magnetic_atom": 0.1}]}, "ground_state": {"method": "r²SCAN", "program": "dft", "energy_above_hull_meV_per_atom": 16}, "notes_on_the_results": {"notes": ["By their coarse meshes of k-points, the list's energies can be several meV off.", "The lowest orders that were compared lie within 1 meV per magnetic atom of each other, so in this method the crystal would order only below about 10 K, if at all, unless other pairs of spins couple more strongly.", "The magnetic order is undecided, since the lowest states are too close to rank with confidence. One of them has opposed spins and no net moment, and the values are for another.", "No state is clearly lower than this one, of those found from seven collinear starts. The list's distances and energies, per Cu, are from rougher runs with fewer k-points, on the structure relaxed from parallel spins. With the full k-points, and relaxed only where that promised a gain, the best other state lies 0.2 meV per Cu lower. That is so slight that parallel spins are shown by convention. The gap depends on the order: in r²SCAN and on the same k-points, another state, with opposed spins and no net moment, has a gap that is 0.06 eV wider. In the rougher runs, an opposed order at −0.1 meV per Cu has a gap in r²SCAN that is 0.13 eV wider than parallel spins'. The list leaves out further states, from +0.4 up.", "Without a U, the gap in r²SCAN of a compound with moments on an open d shell can be several times too narrow."]}}